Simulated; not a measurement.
{"formula": "Cd6TiO8", "space_group": "Fm-3m", "property": "effective masses", "method": {"name": "r²SCAN without spin–orbit coupling or phonons, as the bare bands' conductivity masses, averaged over each edge's carriers at 300 K", "program": "The DFT code and BoltzTraP2 26.3.1"}, "notes": ["The distance to the next band is the least at one k-point, among the states within 0.1 eV of the edge."], "caution": "Some of these results are doubtful; see the notes after them.", "values": {"electron_mass_mₑ": 0.24, "electron_density_of_states_mass_mₑ": 0.23, "effective_density_of_conduction_states_at_300_K_per_cm3": 2.8e+18, "conduction_bottom_at": "Γ", "distance_to_the_next_conduction_band_eV": 2.18, "hole_mass_mₑ": 1.0, "hole_density_of_states_mass_mₑ": 3.1, "effective_density_of_valence_states_at_300_K_per_cm3": 1.3e+20, "valence_top_at": "Γ", "distance_to_the_next_valence_band_eV": 0.0}, "structure": {"cell": {"a": 9.302}, "sites": [["Cd", "24d", 0, 0.25, 0.25], ["Ti", "4a", 0, 0, 0], ["O", "8c", 0.25, 0.25, 0.25], ["O", "24e", 0.2144, 0, 0]], "relaxed_in": "r²SCAN", "starting_structure": "a calculated one from the Alexandria database"}, "ground_state": {"method": "r²SCAN", "program": "dft", "energy_above_hull_meV_per_atom": 52, "magnetic_order": "none"}, "notes_on_the_results": {"notes": ["Three bands meet at the valence top, to within 5 meV.", "The gap of these bands, 0.82 eV, is well under HSE06's with spin–orbit coupling, 1.66, so a light band's mass is probably too light.", "The remaining notes are on the crystal's structure and ground state.", "At its size, the gap in r²SCAN is typically 20 to 40% too narrow, by our tests, and can be under half the real one."], "on_the_method": {"known_error": "These bands' gap is far from HSE06's, which our tests don't cover, and a light band's mass can then be off by a factor of two or more."}}, "run_times": {"this_property": ["r²SCAN single point with band energies, 2 runs (15 atoms, 5×5×5 k-mesh): 19 s (bands at 20 k-points) and 27 s (bands at 39 k-points) on 4 vCPUs (Intel Xeon).", "r²SCAN single point with band energies, 4 runs (15 atoms, 5×5×5 k-mesh): from 10 s (bands at 104 k-points) to 18 s (bands at 320 k-points) on 16 vCPUs, summing to 53 s.", "BoltzTraP2, band interpolation and Boltzmann transport (15 atoms, 4 bands, 279 irreducible k-points): 9 s on 4 vCPUs (AMD EPYC).", "Together these used 18 vCPU-minutes."]}}